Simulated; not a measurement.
{"formula": "Sr2Au5Sn3", "space_group": "Ibam", "property": "relaxed structure and formation energy", "method": {"name": "r²SCAN", "program": "dft", "known_error": "On alloys and other crystals with few anions or none in our tests, it missed measured formation enthalpies by 0.05 eV per atom and volumes by 1.5% on average. Its competing phases and elements may have used any of our builds. Put on one zero, their energies agreed within 0.13 meV per atom in nine of ten, but about one magnetic run in fifty ended in another state."}, "notes": ["A learned potential took the relaxation's first steps, and DFT finished it. No distortion of lower symmetry was looked for, except any that an order of spins or orbitals brings, so the crystal may be unstable against one.", "The values with spin–orbit coupling rest on a further run, with no atom moved. All the others leave it out.", "The hull is built from a list of measured and predicted phases of these elements, in the same method. Most of those were relaxed by a learned potential and then loosely by DFT, which in a few left the potential's cell as it was.", "In our tests the cohesive energies of 22 transition metals missed by 0.4 eV per atom on average, and a compound carries its elements' errors in proportion.", "The states at the Fermi level are averaged over about 0.1 eV.", "A label such as Au1 counts that element's sites, in the structure's order.", "The formation energy is relative to fcc Sr (ferromagnetic in r²SCAN, unlike the real metal; the moments lower that metal by about 8 meV per Sr atom), fcc Au and grey Sn.", "Our list of phases has no other structure of this formula, so none was compared.", "r²SCAN puts grey tin, the reference for Sn, about 0.1 eV per atom too far below white tin, the metal (against the real difference in Mehl et al., arXiv:2010.07168). So a metal's formation energy can be about 0.1 eV too high for each Sn atom, as our fit to measured intermetallics also finds, with a wide scatter. That changes its energy above the hull only where elemental Sn is a competing phase."], "structure": {"cell": {"a": 11.32, "b": 12.956, "c": 6.682}, "sites": [["Sr", "8j", 0.2331, 0.1279, 0], ["Au", "4a", 0, 0, 0.25], ["Au", "8g", 0, 0.2698, 0.25], ["Au", "8j", 0.1514, 0.3893, 0], ["Sn", "4b", 0.5, 0, 0.25], ["Sn", "8j", 0.1158, 0.8645, 0]], "relaxed_in": "r²SCAN", "before_relaxation": {"source": "a calculated one from the Alexandria database", "space_group": "Ibam", "cell": {"a": 11.57, "b": 13.02, "c": 6.679}, "sites": [["Sr", "8j", 0.2329, 0.1277, 0], ["Au", "4a", 0, 0, 0.25], ["Au", "8g", 0, 0.2707, 0.25], ["Au", "8j", 0.1539, 0.3896, 0], ["Sn", "4b", 0.5, 0, 0.25], ["Sn", "8j", 0.1167, 0.8639, 0]]}}, "values": {"formation_energy_eV_per_atom": -0.568, "energy_above_hull_meV_per_atom": 8, "cohesive_energy_eV_per_atom": 3.62, "band_gap_eV": 0.0, "states_at_fermi_level_per_eV_per_atom": 0.37, "unenhanced_sommerfeld_coefficient_mJ_per_K2_per_mol_of_atoms": 0.88, "density_g_per_cm3": 10.28, "volume_Å3_per_atom": 24.5, "magnetic_order": "none", "formation_energy_with_spin_orbit_eV_per_atom": -0.572, "band_gap_with_spin_orbit_eV": 0.0, "states_at_fermi_level_with_spin_orbit_per_eV_per_atom": 0.38, "dimensions_of_bonding": 3, "is_polar": false, "nearest_neighbours_Å": {"Au–Sn": 2.65, "Sr–Au": 3.36}, "neighbours": {"Sr": "10 Au at 3.36 to 3.70 Å and 6 Sn at 3.51 to 3.83 Å [1 more Sn at 3.95 Å]", "Au1": "4 Sn at 2.76 Å, 4 Au (2 at 3.34 and 2 at 3.50 Å) and 4 Sr at 3.53 Å", "Au2": "3 Sn (2 at 2.75 and 1 at 2.98 Å), 5 Au (2 at 2.85, 2 at 3.34 and 1 at 3.50 Å) and 4 Sr (2 at 3.62 and 2 at 3.70 Å)", "Au3": "3 Sn (1 at 2.65 and 2 at 2.79 Å), 2 Au at 2.85 Å and 4 Sr (1 at 3.36, 1 at 3.51 and 2 at 3.59 Å)", "Sn1": "6 Au (4 at 2.79 and 2 at 2.98 Å), 2 Sn at 3.34 Å and 4 Sr at 3.83 Å [distorted cuboctahedron]", "Sn2": "5 Au (1 at 2.65, 2 at 2.75 and 2 at 2.76 Å) and 4 Sr (1 at 3.51, 2 at 3.60 and 1 at 3.66 Å) [1 more Sr at 3.95 Å]"}, "lowest_mixture_of_other_formulas": [{"formula": "SrAu2Sn2", "space_group": "P4/nmm", "share_of_atoms": 0.6, "formation_energy_eV_per_atom": -0.585, "structure_is_from": "the Materials Project"}, {"formula": "Sr3Au8Sn3", "space_group": "Pnnm", "share_of_atoms": 0.28, "formation_energy_eV_per_atom": -0.597, "structure_is_from": "the Materials Project"}, {"formula": "SrAu5", "space_group": "P6/mmm", "share_of_atoms": 0.12, "formation_energy_eV_per_atom": -0.482, "structure_is_from": "the Materials Project"}], "energy_above_that_mixture_meV_per_atom": 8}, "notes_on_the_results": {"notes": ["The relaxed crystal is itself among the listed phases, one from Alexandria.", "No lower state came from starting with parallel spins."]}, "run_times": {"relaxation_and_ground_state": ["The learned potential PET-MAD, first guess at the structure, which DFT may not use (20 atoms): 12 s on 4 vCPUs (AMD EPYC).", "r²SCAN single point, 2 runs (20 atoms, spin-polarised): 10 s (24 k-points) and 11 s (80 k-points, light settings) on 16 vCPUs (AMD EPYC).", "r²SCAN single point, 3 runs (20 atoms): from 15 s (80 k-points, light settings) to 62 s (256 k-points) on 4 vCPUs, summing to 1.8 min.", "r²SCAN relaxation (20 atoms, 96 k-points, 5 steps): 36 s on 16 vCPUs (AMD EPYC).", "r²SCAN single point with band energies (20 atoms, 96 k-points, bands at 108 k-points): 40 s on 16 vCPUs (AMD EPYC).", "r²SCAN single point with density of states (20 atoms, 45 k-points, 360-point k-mesh for the density of states): 23 s on 16 vCPUs (Intel Xeon).", "r²SCAN+SOC single point with density of states (20 atoms, 45 k-points, 360-point k-mesh for the density of states): 63 s on 16 vCPUs (AMD EPYC).", "Together these used 57 vCPU-minutes."]}}